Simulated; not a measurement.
{"formula": "Sr3AsP", "space_group": "C2/c", "property": "spin–orbit splittings at the band edges", "method": {"name": "r²SCAN with spin–orbit coupling", "program": "dft", "known_error": "In our tests on 11 semiconductors with no atom heavier than tellurium, r²SCAN's split-off energies were typically 5% under the measured ones (in Carrier and Wei, arXiv:cond-mat/0403409), while its gaps are usually too narrow, and its spin splittings have had only one test against measurement (Sakano et al., arXiv:1205.3005)."}, "notes": ["The bands, and so the gap, were made self-consistent with spin–orbit coupling, with no atom moved.", "The crystal has an inversion, which with time reversal keeps every level twofold, so no band's spins are split.", "The remaining notes are on the crystal's structure and ground state.", "The gap in r²SCAN+rVV10 is typically 20 to 30% too narrow, by our tests."], "values": {"r²SCAN_gap_without_the_coupling_eV": 1.27, "r²SCAN_gap_with_the_coupling_eV": 1.27, "valence_top_at": "Γ", "conduction_bottom_at": "Γ", "valence_spin_splitting_meV": 0, "valence_spin_splitting_coefficient_α_eV_Å": 0, "conduction_spin_splitting_meV": 0, "conduction_spin_splitting_coefficient_α_eV_Å": 0}, "structure": {"cell": {"a": 15.73, "b": 11.02, "c": 7.953, "beta": 95.75}, "sites": [["Sr", "8f", 0.0847, 0.1326, 0.1087], ["Sr", "8f", 0.1183, 0.4644, 0.9579], ["Sr", "8f", 0.179, 0.1613, 0.6311], ["As", "4e", 0, 0.3564, 0.25], ["As", "4e", 0, 0.8964, 0.25], ["P", "8f", 0.2453, 0.4115, 0.7048]], "relaxed_in": "r²SCAN+rVV10", "starting_structure": "a calculated one from the Alexandria database"}, "ground_state": {"method": "r²SCAN+rVV10", "program": "dft", "energy_above_hull_meV_per_atom": 100, "magnetic_order": "none"}, "notes_on_the_results": {"notes": ["Without the coupling, neither edge is a threefold level that lies clear of the other bands, so no split-off energy is given.", "The remaining notes are on the crystal's structure and ground state.", "Another structure of this formula, one from Alexandria in space group P2_1/c, lies 70 meV per atom below the crystal."]}, "run_times": {"this_property": ["r²SCAN single point (20 atoms, 18 k-points): 18 s on 4 vCPUs (Intel Xeon).", "r²SCAN single point (20 atoms, 60 k-points): 19 s on 16 vCPUs (Intel Xeon).", "r²SCAN single point with band energies (20 atoms, 18 k-points, bands at 42 k-points): 21 s on 16 vCPUs (Intel Xeon).", "r²SCAN single point with band energies (20 atoms, 18 k-points, bands at 5 k-points): 20 s on 4 vCPUs (Intel Xeon).", "r²SCAN+SOC single point with band energies (20 atoms, 18 k-points, with a search for the band edges over many further k-points): 44 s on 16 vCPUs (Intel Xeon).", "Together these used 25 vCPU-minutes."]}}